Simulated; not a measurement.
{"formula": "TbAuGe", "space_group": "P6_3mc", "property": "surface energy and work function", "of": {"face": "(0 0 0 1)", "terminations": ["Au, with Ge at 0.56 Å beneath it as cut", "Tb, with Ge at 1.55 Å beneath it as cut"]}, "method": {"name": "r²SCAN on a slab", "program": "our DFT code", "known_error": "In our r²SCAN tests, work functions were 0.2 eV too low on average and up to 0.7 (37 faces of 16 crystals), and five elements' mean surface energies within 21% of measurement; compounds' are untested."}, "notes": ["The surface stress is rough: in our test on one face of a metal, it went from 0.8 to 1.9 N/m with the mesh and the thickness.", "The cut breaks 17.7 Tb–Au (3.01 Å), 17.7 Tb–Ge (3.34 Å) and 5.9 Tb–Tb (3.70 Å) bonds per nm², besides 5.9 Au–Ge (3.14 Å) contacts, for the two new faces together.", "The slab's two sides differ, so its energy and stress are their means, and any pair of numbers is in the order of the terminations.", "The slab is bare and stoichiometric. A learned potential (PET-OMat) chose its cut and starting positions, from which r²SCAN relaxed it, with its middle held. A reconstruction may have been missed, and no other thickness was tried.", "The values leave out spin–orbit coupling.", "The remaining notes are on the crystal's structure and ground state.", "Tb is calculated as trivalent, with its 4f electrons held in the core, so their moment and levels are left out. Its PAW file is pslibrary's, regenerated with an added f projector that was set by agreement with VASP.", "The ground state's values with spin–orbit coupling are our DFT code's without it, plus the changes that VASP finds in r²SCAN, since our DFT code can't add it with our PAW files that hold 4f electrons in the core."], "structure": {"cell": {"a": 4.429, "c": 7.402}, "sites": [["Tb", "2a", 0, 0, 0], ["Au", "2b", "1/3", "2/3", 0.215], ["Ge", "2b", "1/3", "2/3", 0.791]], "relaxed_in": "r²SCAN", "starting_structure": "a calculated one from the Materials Project", "slab": {"atoms": 12, "thickness_A": 14.8, "surface_cell": {"a": 4.43, "b": 4.43, "gamma": 120.0}}}, "values": {"mean_surface_energy_J_per_m2": 1.41, "work_function_eV": [5.03, 3.49], "mean_tensile_surface_stress_averaged_over_directions_N_per_m": 0.8, "outer_atoms_move_out_from_slab_middle_A": [{"Au": -0.37}, {"Tb": -0.11}]}, "ground_state": {"method": "r²SCAN", "program": "our DFT code", "energy_above_hull_meV_per_atom": 0, "magnetic_order_without_4f_moments": "none"}, "notes_on_the_results": {"notes": ["Another cut of this face gives 1.43 J/m², as the mean of its two sides."]}, "run_times": {"this_property": ["The learned potential PET-OMat, first guess at the structure, which DFT may not use (6 atoms): 12 s on 4 vCPUs (AMD EPYC).", "The learned potential PET-OMat, screening and relaxations of candidate slabs, 3 runs (at most 112 atoms): from 32 s (1 face) to 3.6 min (12 faces) on 16 vCPUs (AMD EPYC), summing to 4.8 min.", "Our DFT code, r²SCAN relaxation in a fixed cell, 6 runs (cell with vacuum): from 20 s (12 atoms, 81 k-points, 4 steps) to 6.8 min (60 atoms, 20 k-points, 6 steps) on 16 vCPUs (Intel Xeon), summing to 15 min.", "Our DFT code, r²SCAN single point, 7 runs: from 50 s (12 atoms, 936 k-points) to 7.5 min (60 atoms, 42 k-points, cell with vacuum) on 16 vCPUs (Intel Xeon), summing to 18 min.", "Our DFT code, r²SCAN single point, 4 runs: from 25 s (6 atoms, 1,521 k-points) to 3.1 min (6 atoms, 1,950 k-points) on 4 vCPUs (Intel Xeon), summing to 6.2 min.", "Together these used 10 vCPU-hours.", "These runs were for 6 cuts of its faces together."]}}